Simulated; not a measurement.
{"formula": "C17H20ClN", "space_group": "P2_1", "property": "orbital make-up of the electronic states", "method": {"name": "r²SCAN+rVV10, with Löwdin's projections of the states", "program": "our DFT code", "known_error": "In our tests on 61 crystals, our DFT code and VASP agreed within 0.05 eV on a centre and 1 point on a share nine times in ten, but another choice of orbitals often changes a share by 10 to 60% of itself, and typically moves a centre by 0.1 eV, or by 0.3 for an early metal's d and 0.7 for a metal's p."}, "notes": ["Our DFT code projects the states on free atoms' orbitals, made orthogonal by Löwdin's method, and our own script averages over energy, so counts and shares are approximate.", "A shell's centre is the mean energy of the middle 80% of its filled states, over all its element's atoms, and its marks are the means around their 10% and 90% points. Its count includes its share of the bonds, so a formally empty shell has one too.", "What a shell has below the lowest energy that is counted, as in the 2s bands of N, O and F, is left out, so its count can be short.", "Energies are from the valence-band top, and states are counted down to −12 eV. A shell may have gaps between its marks, so its centre is a mean and needn't be a level. Weight in a distant band can pull a mark far out, and the centre too.", "The shares of the highest filled and the lowest empty state are means over any states that are degenerate with them. Those within 0.3 eV can differ, since a flatter band nearby can outweigh that state.", "The rest of the states lies in shells that aren't named, such as most elements' outer s, or in no orbital, as between the atoms.", "The remaining notes are on the crystal's structure and ground state.", "In a crystal of molecules, the gap in r²SCAN+rVV10 was typically 35 to 45% narrower than by G₀W₀ in our tests."], "structure": {"cell": {"a": 9.469, "b": 7.043, "c": 11.817, "beta": 111.99}, "sites": [["C", "2a", 0.0073, 0.0072, 0.3172], ["C", "2a", 0.0466, 0.6921, 0.4047], ["C", "2a", 0.0704, 0.1899, 0.29], ["C", "2a", 0.0911, 0.1016, 0.0984], ["C", "2a", 0.104, 0.8558, 0.3722], ["C", "2a", 0.1084, 0.1767, 0.618], ["C", "2a", 0.1475, 0.4898, 0.7066], ["C", "2a", 0.1948, 1, 0.0481], ["C", "2a", 0.2055, 0.3258, 0.6744], ["C", "2a", 0.2109, 0.057, 0.9408], ["C", "2a", 0.2702, 0.3237, 0.2345], ["C", "2a", 0.2762, 0.8419, 0.1105], ["C", "2a", 0.3076, 0.9581, 0.897], ["C", "2a", 0.3726, 0.7438, 0.0672], ["C", "2a", 0.3895, 0.8026, 0.9605], ["C", "2a", 0.4108, 0.312, 0.352], ["C", "2a", 0.4839, 0.6508, 0.6469], ["H", "2a", 0.0002, 0.005, 0.0981], ["H", "2a", 0.0236, 0.7874, 0.7597], ["H", "2a", 0.0348, 0.2224, 0.0397], ["H", "2a", 0.1222, 0.5762, 0.4494], ["H", "2a", 0.1357, 0.2589, 0.3771], ["H", "2a", 0.1526, 0.0487, 0.5924], ["H", "2a", 0.1479, 0.1789, 0.8904], ["H", "2a", 0.2096, 0.4586, 0.2305], ["H", "2a", 0.2249, 0.8692, 0.3908], ["H", "2a", 0.2227, 0.6065, 0.7507], ["H", "2a", 0.2639, 0.7974, 0.1942], ["H", "2a", 0.3077, 0.3224, 0.1574], ["H", "2a", 0.3268, 0.3142, 0.695], ["H", "2a", 0.3189, 0.0039, 0.8132], ["H", "2a", 0.3793, 0.3061, 0.4318], ["H", "2a", 0.3827, 0.6504, 0.5632], ["H", "2a", 0.4352, 0.6219, 0.1168], ["H", "2a", 0.4667, 0.7263, 0.9282], ["H", "2a", 0.4492, 0.6615, 0.725], ["H", "2a", 0.4552, 0.0169, 0.3462], ["N", "2a", 0.1728, 0.16, 0.2252], ["Cl", "2a", 0.5137, 0.5362, 0.3694]], "relaxed_in": "r²SCAN+rVV10", "starting_structure": "a measured one from the Crystallography Open Database"}, "values": {"filled_shells": {"C 2p": {"electrons_per_atom": 2.9, "centre_eV": -4.78, "lower_mark_eV": -9.0, "upper_mark_eV": -1.2}, "H 1s": {"electrons_per_atom": 0.7, "centre_eV": -5.47, "lower_mark_eV": -9.6, "upper_mark_eV": -2.7}, "N 2p": {"electrons_per_atom": 3.3, "centre_eV": -3.46, "lower_mark_eV": -7.9, "upper_mark_eV": 0.0}, "Cl 3p": {"electrons_per_atom": 5.2, "centre_eV": -2.95, "lower_mark_eV": -6.2, "upper_mark_eV": -2.0}}, "shares_within_0.3_eV_of_the_valence_band_top_percent": {"N 2p": 59, "H 1s": 17, "C 2p": 15, "the rest": 8}, "shares_within_0.3_eV_of_the_conduction_band_bottom_percent": {"C 2p": 84, "H 1s": 4, "Cl 3p": 1, "the rest": 11}, "shares_of_the_highest_filled_state_percent": {"N 2p": 59, "H 1s": 17, "C 2p": 16, "the rest": 8}, "shares_of_the_lowest_empty_state_percent": {"C 2p": 84, "H 1s": 3, "Cl 3p": 1, "the rest": 11}}, "ground_state": {"method": "r²SCAN+rVV10", "program": "our DFT code", "energy_above_hull_meV_per_atom": 172, "magnetic_order": "none"}, "notes_on_the_results": {"notes": ["The remaining notes are on the crystal's structure and ground state.", "Its volume ends 5% smaller than in the measured structure from which it began. The calculation leaves out thermal and zero-point expansion."]}, "run_times": {"this_property": ["Our DFT code, r²SCAN+rVV10 single point with density of states (78 atoms, 36 k-points, 280-point k-mesh for the density of states): 3.7 min on 16 vCPUs (AMD EPYC)."]}}